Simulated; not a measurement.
{"formula": "K6VBr8", "space_group": "Fm-3m", "property": "refractive index and optical absorption", "method": {"name": "r²SCAN+U+rVV10 by independent particles, moved to HSE06's gap, without excitons, local fields, phonons or spin–orbit coupling", "program": "dft", "known_error": "We have no test on magnets, and in our tests on 54 other crystals with direct gaps over 1.2 eV, it missed the refractive index measured below the gap by 3% on average."}, "notes": ["In a magnet one shift for all transitions is crude, and those within an ion's own shell, which colour many such crystals, are missing.", "The onsets share the error of HSE06's gap. In our tests on 44 magnetic insulators of 3d metals, HSE06 missed the measured gap, mostly an edge of absorption, by 0.7 eV on average, and was usually too wide.", "The remaining notes are on the crystal's structure and ground state.", "In our tests on five chlorides and bromides, the gap in r²SCAN with a U was up to 1.5 eV too narrow.", "r²SCAN+U+rVV10 can choose the wrong magnetic order, or give one to a crystal that really has none."], "caution": "The crystal's structure or ground state is in some doubt; see the notes after the results.", "structure": {"cell": {"a": 12.889}, "sites": [["K", "24d", 0, 0.25, 0.25], ["V", "4a", 0, 0, 0], ["Br", "8c", 0.25, 0.25, 0.25], ["Br", "24e", 0.2103, 0, 0]], "relaxed_in": "r²SCAN+U+rVV10 (U = 1 eV on V)", "starting_structure": "a calculated one, made by putting other elements into a structure from the Materials Project or the Crystallography Open Database and relaxing it with the learned potential PET-OMat"}, "values": {"refractive_index_at_long_wavelengths": 1.62, "electronic_permittivity": 2.62, "refractive_index_at_589_nm": 1.64, "abbe_number": 38, "onset_of_direct_absorption_at_1_per_μm_eV": 5.83, "onset_above_band_gap_eV": 1.89, "onset_of_direct_absorption_at_10_per_μm_eV": 5.96, "direct_absorption_at_589_nm_per_μm": 0, "efficiency_of_an_ideal_solar_cell_0.5_μm_thick_by_direct_absorption_percent": 0.0}, "ground_state": {"method": "r²SCAN+U+rVV10", "program": "dft", "energy_above_hull_meV_per_atom": 25, "magnetic_order": "ferromagnetic", "kind_of_order_is_decided_in_this_method": false}, "notes_on_the_results": {"notes": ["Every transition is moved up by 0.90 eV, which makes the least direct gap 4.00 eV, as in HSE06. The band gap in HSE06 is 3.93 eV, and without phonons nothing is absorbed between the two.", "The transition across r²SCAN+U+rVV10's least direct gap, at X, is forbidden or nearly so: its Kane energy 2|p|²/m is under 0.01 eV. The first transition at that point whose mean Kane energy is 1 eV or more lies 2.69 eV higher.", "Direct absorption that is under 1 per μm, but can still matter in a thick piece, begins at the least direct gap of 4.00 eV.", "Up to 11 eV, the mean ε₂, smoothed by 0.1 eV, has peaks of 1.2 at 6.1 eV, 1.1 at 6.7 eV, 2.7 at 7.4 eV and 3.9 at 8.9 eV.", "The remaining notes are on the crystal's structure and ground state.", "The magnetic order is undecided, since the lowest states are too close to rank with confidence. The spins lie 9.1 Å or more apart and hardly couple, so they would be paramagnetic at all but the lowest temperatures.", "The gap depends on the order: in r²SCAN+U+rVV10 and on the same k-points, another state, with opposed spins and no net moment, has a gap that is 0.07 eV wider."]}, "run_times": {"this_property": ["HSE06 single point with band energies (15 atoms, 2×2×2 k-mesh, bands at 1 k-point, spin-polarised): 20 s on 16 vCPUs (AMD EPYC).", "r²SCAN+U+rVV10 single point with independent-particle optics (15 atoms, 4×4×4 k-mesh, 159 bands, k·p interpolation between the k-points, spin-polarised): 2.9 min on 4 vCPUs (Intel Xeon).", "r²SCAN+U+rVV10 single point with independent-particle optics (15 atoms, 4×4×4 k-mesh, 1 k-point for the optics, 42 empty bands, spin-polarised): 2.9 min on 4 vCPUs (Intel Xeon).", "Together these used 28 vCPU-minutes."]}}